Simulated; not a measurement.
{"formula": "HfBe", "space_group": "Cmcm", "property": "magnetic ground state among collinear orders", "method": {"name": "r²SCAN", "program": "dft", "known_error": "On metals with no moment on V to Ni or in an f shell in our tests, it told rightly whether a magnet has a net moment or is an antiferromagnet in 4 of 7, gave moments to 7 of 18 that have no magnetic order, and made weak magnets' moments several times too large. Its competing phases and elements may have used one too. Put on one zero, their energies agreed within 0.13 meV per atom in nine of ten, but about one magnetic run in fifty ended in another state."}, "notes": ["The moments are spins alone, and a site's is that within a sphere whose radius is about 0.4 of its atom's shortest bond.", "The values with spin–orbit coupling rest on a further run, with no atom moved and the spins started along c. All the others leave it out.", "A real form can lie above another if it is made at high pressure or temperature. DFT can also misrank two forms, as r²SCAN puts rutile above anatase, and hcp Co above bcc."], "caution": "Some of these results are doubtful; see the notes after them.", "values": {"magnetic_order": "ferromagnetic", "kind_of_order_is_decided_in_this_method": false, "net_moment_μB_per_formula_unit": 0.3, "magnetisation_T": 0.11, "site_moments_μB": {"Hf": 0.11}, "spin_polarisation_at_fermi_level_percent": -28, "with_spin_orbit": {"net_spin_moment_μB_per_formula_unit": 0.29}, "without_it_on_the_same_k_points": {"net_spin_moment_μB_per_formula_unit": 0.31}, "list_of_orders": [{"order": "parallel spins", "energy_meV_per_magnetic_atom": 0}, {"order": "no moments", "energy_meV_per_magnetic_atom": 5.0}]}, "structure": {"cell": {"a": 3.317, "b": 10.032, "c": 3.729}, "sites": [["Hf", "4c", 0, 0.1503, 0.25], ["Be", "4c", 0, 0.439, 0.25]], "relaxed_in": "r²SCAN", "starting_structure": "a calculated one from the Materials Project"}, "ground_state": {"method": "r²SCAN", "program": "dft", "energy_above_hull_meV_per_atom": 45}, "notes_on_the_results": {"notes": ["By their coarse meshes of k-points, the list's energies can be several meV off.", "The polarisation is averaged over about 0.1 eV, and is negative since it favours the minority spin.", "Another structure of this formula, one built by analogy in space group Pm-3m, lies 7 meV per atom below the crystal.", "The magnetic order is undecided, since the lowest states are too close to rank with confidence. One of them has no moments, and the values are for another. DFT often gives a metal weak moments that the real one lacks, so this one's may not be real.", "No state is clearly lower than this one, of those found from seven collinear starts. The list's distances and energies, per Hf, are from rougher runs with fewer k-points, on the structure relaxed from parallel spins. With the two compared states relaxed and with the full k-points, the best other state lies 2.6 meV per Hf higher. One rougher run, whose opposed spins are slight within the atomic spheres, ended 0.9 meV per Hf above parallel spins, and isn't counted among the other states."]}}